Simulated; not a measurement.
{"formula": "Ba4Sb6O19", "space_group": "I23", "property": "point defect", "of": {"defect": "F on O's site", "site": ["O", "2a", 0, 0, 0]}, "method": {"name": "HSE06 supercell at one k-point, with the atoms held where r²SCAN left them after a search in PBEsol, and corrected for its size", "program": "VASP 6.6.1, with our DFT code for the band gap and the permittivities, and pydefect 0.10.1 for the correction", "known_error": "Twenty donors' levels were 0.13 eV from measured ones on average, but the eight deeper than 0.1 eV were 0.3 off and the worst 1.2."}, "notes": ["A DX centre isn't ruled out, since the search has missed that deep state of charge −1 in other such donors. Only the nearest neighbours are listed, so longer bonds may be left out.", "The remaining notes are on the crystal's structure and ground state.", "The gap in r²SCAN is typically 20 to 30% too narrow, by our tests."], "caution": "Some of these results are doubtful; see the notes after them.", "values": {"host_band_gap_eV": 2.78, "stable_charges": [1, 0], "transition_levels": [{"charges": "+1/0", "above_valence_band_eV": 2.73, "below_conduction_band_eV": 0.05, "kind": "shallow donor"}]}, "structure": {"cell": {"a": 9.558}, "sites": [["Ba", "8c", 0.1518, 0.1518, 0.1518], ["Sb", "12e", 0.1596, 0.5, 0], ["O", "2a", 0, 0, 0], ["O", "12d", 0.363, 0, 0], ["O", "24f", 0.0179, 0.2907, 0.6575]], "relaxed_in": "r²SCAN", "starting_structure": "a calculated one from the Alexandria database"}, "ground_state": {"method": "r²SCAN", "program": "our DFT code", "energy_above_hull_meV_per_atom": 0, "magnetic_order": "none"}, "notes_on_the_results": {"notes": ["Charges from +1 to −1 were calculated, in a supercell of 58 atoms whose images lie 9.6 Å apart. There, at one k-point, VASP relaxed nine defect structures with PBEsol, and then, with r²SCAN, the best at each charge that the defect held. A relaxation stops, often at its first step in the second functional, once it is predicted to gain under 4 meV more in the first or 8 meV in the second, and that gain is counted. One that runs out of steps may have up to 50 meV left. The size correction (after Kumagai and Oba) uses a static permittivity of 10.2. Of three sites it is on the one that is lowest at a charge of +1, by 2.28 and 2.46 eV in PBEsol. Its other charges were started only there, and on another site its levels may differ.", "VASP then ran HSE06 on two of the defect's structures and on the perfect cell, with the atoms held. Those are the states that were stable in r²SCAN or might become so, and the hybrid hasn't tested any other charge. The valence-band top is the perfect cell's highest level, moved by r²SCAN's step from its k-point to the true top, and the gap of 2.8 eV is HSE06's by our DFT code. These values leave out spin–orbit coupling, which narrows the ground state's gap by 0.02 eV.", "As the Fermi level rises through the gap, the defect's charge goes from +1 to 0. (+1/0) is shallow: no deeper state of its electron was found, and a hydrogen-like model with a calculated band mass of 0.39 free-electron masses binds it by roughly 0.052 eV. No negative state was found to be stable in the gap.", "Counting from the valence-band top, the study from r²SCAN's energies, in the same gap, has (+1/0) shallow, about 0.052 eV from its own band's edge by a hydrogen-like model.", "At a charge of +1, it has 4 Ba at 2.70 Å, where O had 4 Ba at 2.51 Å.", "In HSE06 some of the charge is in a band at a charge of 0, so that state is left out.", "These further numbers aren't settled. A state at a charge of 0 isn't counted, since some of the charge is in a band. If it is counted, then by HSE06's own states, at +1 and 0, (+1/0) lies 0.22 eV inside the conduction band. The energy of so spread an electron depends on the cell. At its one k-point, the perfect crystal's lowest empty level lies 0.49 eV above the conduction-band bottom, and the electron gains up to 0.15 eV by exchange with itself.", "A shallow level's depth isn't the hybrid's own, since the model takes its mass and permittivity from the study in r²SCAN. HSE06 often makes so wide a gap too narrow, by a few tenths of an eV or, in the widest, by over 2 eV, so levels may lie further from one edge or both than is given, and one just inside the true gap may be missed."]}, "run_times": {"this_property": ["Our DFT code, HSE06 single point (29 atoms, 3×3×3 k-mesh): 60 s on 16 vCPUs (Intel Xeon).", "Our DFT code, r²SCAN single point with band energies (29 atoms, 4×4×4 k-mesh, bands at 4 k-points): 27 s on 4 vCPUs (Intel Xeon).", "Our DFT code, r²SCAN DFPT Γ-point phonons, permittivity and Born charges with their ground state (29 atoms, 32 k-points, 32-point k-mesh for the field's response in a reduced basis): 14 min on 16 vCPUs (Intel Xeon).", "pydefect, finite-size charge corrections, 13 runs: 2 to 4 s each on 4 vCPUs (AMD EPYC), summing to 38 s.", "Its runs, timed or not, include those on the perfect crystal, and the semilocal search for the defect's structures."]}}